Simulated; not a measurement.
{"formula": "LaAgZnGe2", "space_group": "I-4m2", "property": "electric field gradients and quadrupole couplings", "method": {"name": "r²SCAN", "program": "dft", "known_error": "In our tests on 74 crystals, 83 quadrupole couplings of various elements lay typically 10% from the measured ones, and within 25% four times in five, though small ones can be far off."}, "notes": ["The gradients are for atoms at rest. Vzz is the tensor's principal value of largest size. A coupling is the size of eQVzz/h, for the isotope's tabulated quadrupole moment Q (Stone, IAEA, INDC(NDS)-0833, 2021)."], "caution": "Some of these results are doubtful; see the notes after them.", "values": {"sites": {"La": {"Vzz_1e21_V_per_m2": 4.24, "asymmetry": 0.0, "Vzz_axis": "along c", "isotope": "139La", "quadrupole_coupling_size_MHz": 21.1, "highest_NQR_line_MHz": 4.52}, "Ag": {"Vzz_1e21_V_per_m2": -3.99, "asymmetry": 0.0}, "Zn": {"Vzz_1e21_V_per_m2": -2.36, "asymmetry": 0.0, "isotope": "67Zn", "quadrupole_coupling_size_MHz": 6.96, "highest_NQR_line_MHz": 2.09}, "Ge": {"Vzz_1e21_V_per_m2": 9.17, "asymmetry": 0.4, "isotope": "73Ge", "quadrupole_coupling_size_MHz": 43.5, "highest_NQR_line_MHz": 7.15}}}, "structure": {"cell": {"a": 4.332, "c": 10.876}, "sites": [["La", "2a", 0, 0, 0], ["Ag", "2c", 0, 0.5, 0.25], ["Zn", "2d", 0, 0.5, 0.75], ["Ge", "4e", 0, 0, 0.3853]], "relaxed_in": "r²SCAN", "starting_structure": "a calculated one from the Alexandria database"}, "ground_state": {"method": "r²SCAN", "program": "dft", "energy_above_hull_meV_per_atom": 23, "magnetic_order": "none"}, "notes_on_the_results": {"notes": ["At Ag, Zn and Ge, a coarser mesh of k-points may change the gradient by up to a quarter, or by 0.04 × 10²¹ V/m² where it is small."]}, "run_times": {"this_property": ["r²SCAN single point with electric field gradients, 2 runs (5 atoms): 34 s (1,944 k-points) and 59 s (4,000 k-points) on 4 vCPUs (AMD EPYC)."]}}